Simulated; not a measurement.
{"formula": "La2MoO6", "space_group": "I-42m", "property": "lattice thermal conductivity", "of": {"temperature_K": 300}, "method": {"name": "harmonic phonons by finite displacements in r²SCAN", "program": "Our DFT code for the forces and phonopy 4.13 for the interpolation, with our own scripts for the force constants and sums", "known_error": "In our tests of r²SCAN, 11 of 136 crystals with a measured structure had an imaginary mode, and in 7 crystals whose lowest mode was at 20i to 73i cm⁻¹, VASP's lay within 9 cm⁻¹ of it."}, "notes": ["Wavevectors q are in the reciprocal axes of the conventional cell.", "The remaining notes are on the crystal's structure and ground state.", "A real form can lie above another if it is made at high pressure or temperature. DFT can also misrank two forms, as r²SCAN puts rutile above anatase, and hcp Co above bcc.", "In a wide-gap oxide of Ti, V, Nb, Ta, Mo or W, the gap in r²SCAN is typically 0 to 15% below the measured edge of absorption, by our tests."], "caution": "The crystal's structure or ground state is in some doubt; see the notes after the results.", "structure": {"cell": {"a": 4.289, "c": 16.211}, "sites": [["La", "4e", 0, 0, 0.3202], ["Mo", "2a", 0, 0, 0], ["O", "4d", 0, 0.5, 0.25], ["O", "8i", 0.231, 0.231, 0.0662]], "relaxed_in": "r²SCAN", "starting_structure": "a calculated one from the Materials Project"}, "values": {"conductivity_W_per_m_K": null}, "ground_state": {"method": "r²SCAN", "program": "our DFT code", "energy_above_hull_meV_per_atom": 84, "magnetic_order": "none"}, "notes_on_the_results": {"notes": ["No conductivity was calculated, since the Boltzmann equation needs every phonon to be real.", "There are imaginary modes at 6 of the 10 wavevectors that were calculated. The lowest calculated mode is 93i cm⁻¹ at q = (1/2, 1/2, 0). It has 100% of its kinetic energy on O, and moves the atoms mostly perpendicular to c. O moves furthest. So the crystal would distort at 0 K, unless zero-point motion prevents it. Heat can make such a structure stable, which harmonic phonons can't show.", "The remaining notes are on the crystal's structure and ground state.", "The crystal lies 84 meV per atom above another structure of this formula, one from the Materials Project in space group I4_1/acd."]}, "run_times": {"this_property": ["Our DFT code, r²SCAN single point, 11 runs (9 atoms, 128 k-points): 13 to 33 s each on 4 vCPUs, summing to 4.4 min.", "Our DFT code, r²SCAN single point, 75 runs: from 9 s (18 atoms, 64 k-points) to 35 s (36 atoms, 32 k-points) on 16 vCPUs (AMD EPYC), summing to 25 min.", "Our DFT code, r²SCAN DFPT permittivity and Born charges with their ground state (9 atoms, 64 k-points, 64-point k-mesh for the density and further k-points of its own for the field's response): 15 s on 4 vCPUs (AMD EPYC).", "phonopy, phonon spectrum and thermal properties from given force constants (9 atoms): 3 s on 4 vCPUs (AMD EPYC).", "phonopy, phonon density of states from given force constants (9 atoms): 3 s on 4 vCPUs (AMD EPYC).", "Together these used 6.9 vCPU-hours."]}}